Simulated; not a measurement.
{"formula": "BiAlO3", "space_group": "R3c", "property": "lattice thermal conductivity", "of": {"temperature_K": 300}, "method": {"name": "the phonons' Boltzmann equation with three-phonon, four-phonon and isotope scattering, and wave-like tunnelling between branches, on forces from r²SCAN", "program": "The DFT code, phono3py 4.13 and FourPhonon 1.3, with our own scripts for the force constants", "known_error": "In our test of r²SCAN near 300 K on 44 crystals that are bonded in three dimensions, it lay typically 13% above single crystals' measured values and 50% above polycrystals', and one in ten was off by a factor of 2."}, "notes": ["The conductivity is a mean over directions, for the perfect lattice as it is at 0 K, whether or not that survives to this temperature.", "The force constants were fitted to the forces in 142 randomly displaced supercells, with Born charges found by perturbation theory with r²SCAN.", "The strongest bonds set the cubic forces' share, which says little of a loosely held atom.", "The carriers' medians are weighted by the heat that each mode carries, and that of the free path needn't be the product of the other two. These medians follow whichever modes still carry the heat, so more scattering can raise them.", "Branches are counted from the lowest at each wavevector.", "The phonons' mesh has 729 wavevectors, and a listed mode's share of the heat is that of all its equivalent wavevectors together. The modes nearest Γ also stand for the longer waves that the mesh misses, so their shares, and those of the lowest frequencies, depend on the mesh. The four-phonon rates are sampled at random, so the lifetime and share of a mode that is scattered mostly that way can be far off.", "Tunnelling between branches is in the conductivity, and is left out of the shares of the heat and of the medians. Tunnelling isn't calculated again for any figure in grains, with one isotope or without four-phonon scattering.", "The grains' walls are taken to scatter every phonon.", "Wavevectors q are in the reciprocal axes of the conventional cell.", "The vibrations are calculated without spin–orbit coupling, which can shift them with such heavy atoms.", "The remaining notes are on the crystal's structure and ground state.", "The measured crystal that matches it was made under high pressure, and may be only metastable at normal pressure.", "A real form can lie above another if it is made at high pressure or temperature. DFT can also misrank two forms, as r²SCAN puts rutile above anatase, and hcp Co above bcc.", "With spin–orbit coupling a gap in r²SCAN is usually too narrow, so it needn't be nearer the real one than the gap without."], "caution": "The crystal's structure or ground state is in some doubt; see the notes after the results.", "values": {"conductivity_W_per_m_K": 4.7, "conductivity_by_axis_W_per_m_K": {"a": 4.6, "b": 4.6, "c": 5.1}, "isotopically_pure_conductivity_W_per_m_K": 4.7, "conductivity_in_100_nm_grains_W_per_m_K": 3.2, "lattice_thermal_diffusivity_mm2_per_s": 1.7, "isochoric_heat_capacity_MJ_per_m3_K": 2.84, "heat_carriers": {"median_free_path_nm": 40, "median_speed_km_per_s": 3.0, "median_lifetime_ps": 13, "percent_of_heat_capacity_that_carries_half_the_heat": 0.36}, "frequency_below_which_heat_is_carried_cm-1": {"50%": 54, "90%": 301}, "percent_of_heat_by_frequency_cm-1": {"0 to 50": 47, "50 to 100": 26, "100 to 150": 6, "150 to 200": 3, "200 to 250": 4, "250 to 300": 4, "300 to 350": 2, "350 to 400": 2, "400 to 450": 2, "over 450": 4}, "percent_of_heat_by_branch": {"1": 12, "2": 22, "3": 32, "4": 2, "5": 10, "6": 2, "7 to 30": 21}, "modes_that_carry_the_most_heat": [{"branch": 3, "at": "q = (1/9, 0, 0)", "equivalent_wavevectors": 6, "frequency_cm-1": 47, "speed_km_per_s": 5.5, "lifetime_ps": 31, "percent_of_heat": 11.7}, {"branch": 3, "at": "q = (0, 0, 1/3)", "equivalent_wavevectors": 2, "frequency_cm-1": 49, "speed_km_per_s": 5.5, "lifetime_ps": 62, "percent_of_heat": 9.5}, {"branch": 2, "at": "q = (1/9, 0, 0)", "equivalent_wavevectors": 6, "frequency_cm-1": 26, "speed_km_per_s": 3.1, "lifetime_ps": 65, "percent_of_heat": 7.8}, {"branch": 1, "at": "q = (1/9, 0, 0)", "equivalent_wavevectors": 6, "frequency_cm-1": 25, "speed_km_per_s": 3.0, "lifetime_ps": 38, "percent_of_heat": 4.5}, {"branch": 3, "at": "q = (0, 1/9, 1/3)", "equivalent_wavevectors": 6, "frequency_cm-1": 60, "speed_km_per_s": 4.8, "lifetime_ps": 15, "percent_of_heat": 4.0}, {"branch": 3, "at": "q = (1/9, 0, 1/3)", "equivalent_wavevectors": 6, "frequency_cm-1": 65, "speed_km_per_s": 4.7, "lifetime_ps": 14, "percent_of_heat": 3.7}, {"branch": 2, "at": "q = (0, 1/9, 1/3)", "equivalent_wavevectors": 6, "frequency_cm-1": 39, "speed_km_per_s": 3.2, "lifetime_ps": 25, "percent_of_heat": 3.0}, {"branch": 2, "at": "q = (1/9, 0, 1/3)", "equivalent_wavevectors": 6, "frequency_cm-1": 40, "speed_km_per_s": 2.9, "lifetime_ps": 27, "percent_of_heat": 2.7}], "heat_capacity_weighted_anharmonic_linewidth_percent_of_frequency": 3.7, "cubic_forces_at_classical_thermal_displacements_percent_of_harmonic": 13, "four_phonon_percent_of_heat_carrying_phonons_scattering": 15, "tunnelling_percent_of_conductivity": 12}, "structure": {"cell": {"a": 5.373, "c": 13.358}, "sites": [["Bi", "6a", 0, 0, 0], ["Al", "6a", 0, 0, 0.2241], ["O", "18b", 0.1352, 0.3445, 0.295]], "relaxed_in": "r²SCAN", "starting_structure": "a measured one from the Crystallography Open Database"}, "ground_state": {"method": "r²SCAN", "program": "dft", "energy_above_hull_meV_per_atom": 53, "magnetic_order": "none"}, "notes_on_the_results": {"notes": ["The conductivity would be 17% higher without four-phonon scattering, and unchanged in the relaxation-time approximation.", "Our own correction for the longest sound waves, which phono3py's mesh samples poorly, gives 17% of the conductivity.", "A separate calculation of its harmonic spectrum, by frozen waves, found no imaginary mode at its own wavevectors.", "The remaining notes are on the crystal's structure and ground state.", "Another structure of this formula, one built by analogy with a form of BiGaO₃, in space group Pcca, lies 7 meV per atom below the crystal.", "Without spin–orbit coupling, a wide gap in r²SCAN of an oxide of Bi is typically within about 10% of the measured edge of absorption."]}, "run_times": {"this_property": ["Drawing of randomly displaced supercells: 2 s on 4 vCPUs (Intel Xeon).", "r²SCAN single point, 144 runs: from 7 s (30 atoms, 9 k-points) to 25 s (50 atoms, 9 k-points) on 4 vCPUs (AMD EPYC), summing to 38 min.", "r²SCAN single point, 2 runs (50 atoms, 12 k-points): 11 s each on 16 vCPUs (AMD EPYC).", "r²SCAN DFPT permittivity and Born charges with their ground state (10 atoms, 108 k-points, 108-point k-mesh for the density and further k-points of its own for the field's response): 11 s on 4 vCPUs (AMD EPYC).", "phono3py and FourPhonon, phonon Boltzmann transport with three-phonon scattering and randomly sampled four-phonon processes, after a fit of force constants to given forces (10 atoms, 729 three-phonon q-points): 2.6 min on 16 vCPUs (Intel Xeon).", "Together these used 3.3 vCPU-hours."]}}